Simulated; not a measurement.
{"formula": "In", "space_group": "R-3m", "property": "optical response and colour of a metal", "method": {"name": "r²SCAN", "program": "dft", "known_error": "In our tests on 21 metals, its reflectance near 633 nm missed the measured one by 4 percentage points in the median, but by 19 to 28 in copper, TiN and AuAl₂, and in an earlier test by 38 in VN."}, "notes": ["The spectrum is that of independent particles, without local fields or spin–orbit coupling. The free electrons' damping isn't calculated, but taken as 0.1 eV. The transitions between bands are smeared by 0.1 eV, and their lifetimes, which would smooth peaks and dips, are left out.", "A reflectance is a flat surface's at normal incidence, and the colour is that of its mirror reflection in daylight. They and ε are means over polarisations. The film is free-standing and has that mean ε, and the sunlight is AM1.5G. The sphere is far smaller than the wavelength, and a value for a range is a mean over photon energy. The dip is the lowest clear local minimum from 390 to 750 nm, and its place is only rough.", "The lowest plasmon is taken as the first energy at which ε₁ rises through zero with an ε₂ under 2, or under 5 if that zero is sharp. The strongest peak of energy loss can lie far higher. Over 8 eV ε₁ often grazes zero, so the plasmon can be many eV wide, and another zero could have counted. Its energy hasn't been tested against measurement."], "values": {"unscreened_plasma_energy_of_free_electrons_eV": 9.81, "least_unscreened_plasma_energy_over_polarisations_eV": 9.13, "polarisation_of_plasmon_and_onset": "none, as they are those of the mean ε", "lowest_plasmon_eV": 11.03, "interband_onset_eV": 0.52, "reflectance_percent": {"450 nm": 81, "550 nm": 85, "633 nm": 75, "650 nm": 74}, "permittivity_at_633_nm": {"ε1": -24, "ε2": 36}, "dip_in_reflectance": {"wavelength_nm": 660, "reflectance_percent": 74}, "interband_ε2": {"0.5 eV": 0.81, "0.75 eV": 4.3, "1 eV": 14, "1.25 eV": 24, "1.5 eV": 28, "2 eV": 35, "3 eV": 7.8, "5 eV": 1.1}, "plasmonic_quality_−ε1/ε2_at_633_nm": 0.67, "colour_CIELAB": {"L*": 93, "a*": -5, "b*": 1, "C*": 5}, "sunlight_absorbed_by_an_opaque_piece_percent": 16, "daylight_through_a_10_nm_film_percent": 11, "width_of_hyperbolic_range_eV": 0.0, "absorption_of_a_small_sphere_in_water_um2_per_um3": {"400 to 700 nm": 6.4, "700 to 1350 nm": 2.3}, "mean_interband_ε2_from_800_to_2500_nm": 15}, "measured": ["Measured on In (I4/mmm): plasma energy 10.9 eV (unrestricted Drude plus two-Lorentz fit)."], "structure": {"cell": {"a": 3.818, "c": 6.458}, "sites": [["In", "3a", 0, 0, 0]], "relaxed_in": "r²SCAN", "starting_structure": "a calculated one from the Open Quantum Materials Database"}, "ground_state": {"method": "r²SCAN", "program": "dft", "energy_above_hull_meV_per_atom": 0, "magnetic_order": "none"}, "notes_on_the_results": {"notes": ["The free electrons' plasma energy is 9.81 eV (10.1 across c and 9.1 along c). With the transitions between bands, the lowest plasmon lies at 11.03 eV, where the mean ε₁ rises through zero and ε₂, with the free electrons' part, is 0.16.", "Up to 8 eV, the mean ε₂ of the transitions between bands has a local peak of 35 at 2.0 eV. It first reaches 1 at 0.52 eV. A clear window, in which it stays under 1 just above the plasmon, is looked for only where the plasmon lies under 5 eV.", "At 633 nm, depending on the polarisation, it reflects 74% across c and 77% along c, a contrast of 3 points.", "Between 0.5 and 5 eV, a small sphere of it in water absorbs with its most prominent peak at 1.84 eV, where its cross-section for each volume is 4.9 μm² per μm³ and ε is −19 + 27i for the polarisation that absorbs most. By 5 eV that cross-section has risen further, to 107. The sphere's plasmon needs ε₁ near −3.5 and a small ε₂."]}, "run_times": {"this_property": ["r²SCAN single point with independent-particle optics (1 atom, 14×14×14 k-mesh, 16 bands, k·p interpolation between the k-points): 21 s on 4 vCPUs (Intel Xeon)."]}}